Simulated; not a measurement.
{"formula": "Ba2GaGeN", "space_group": "P2_1/m", "property": "spin–orbit splittings at the band edges", "method": {"name": "r²SCAN with spin–orbit coupling", "program": "dft", "known_error": "In our tests on 11 semiconductors with no atom heavier than tellurium, r²SCAN's split-off energies were typically 5% under the measured ones (in Carrier and Wei, arXiv:cond-mat/0403409), while its gaps are usually too narrow, and its spin splittings have had only one test against measurement (Sakano et al., arXiv:1205.3005)."}, "notes": ["The bands, and so the gap, were made self-consistent with spin–orbit coupling, with no atom moved.", "The crystal has an inversion, which with time reversal keeps every level twofold, so no band's spins are split.", "Coordinates of k are in the reciprocal axes of the conventional cell."], "caution": "The crystal's structure or ground state is in some doubt; see the notes after the results.", "values": {"r²SCAN_gap_without_the_coupling_eV": 0.12, "r²SCAN_gap_with_the_coupling_eV": 0.12, "valence_top_at": "Γ", "conduction_bottom_at": "near k = (0.5, 0.46, −0.5)", "valence_spin_splitting_meV": 0, "valence_spin_splitting_coefficient_α_eV_Å": 0, "conduction_spin_splitting_meV": 0, "conduction_spin_splitting_coefficient_α_eV_Å": 0}, "structure": {"cell": {"a": 7.246, "b": 4.183, "c": 9.266, "beta": 108.85}, "sites": [["Ba", "2e", 0.1887, 0.25, 0.3819], ["Ba", "2e", 0.2033, 0.25, 0.961], ["Ga", "2e", 0.5398, 0.25, 0.754], ["Ge", "2e", 0.6574, 0.25, 0.2969], ["N", "2e", 0.8146, 0.25, 0.828]], "relaxed_in": "r²SCAN+rVV10", "starting_structure": "a measured one from the Crystallography Open Database"}, "ground_state": {"method": "r²SCAN+rVV10", "program": "dft", "energy_above_hull_meV_per_atom": 0, "magnetic_order": "none"}, "notes_on_the_results": {"notes": ["Without the coupling, neither edge is a threefold level that lies clear of the other bands, so no split-off energy is given.", "The remaining notes are on the crystal's structure and ground state.", "In r²SCAN+rVV10, a gap as narrow as this crystal's is often half the real one, or less."]}, "run_times": {"this_property": ["r²SCAN single point, 2 runs (10 atoms): 6 s (36 k-points) and 14 s (144 k-points) on 4 vCPUs (AMD EPYC).", "r²SCAN single point with band energies (10 atoms, 96 k-points, bands at 160 k-points): 9 s on 16 vCPUs (AMD EPYC).", "r²SCAN single point with band energies, 2 runs (10 atoms, 96 k-points): 12 s (bands at 15 k-points) and 13 s (bands at 22 k-points) on 4 vCPUs (AMD EPYC).", "r²SCAN+SOC single point with band energies (10 atoms, 60 k-points, with a search for the band edges): 4.1 min on 16 vCPUs (AMD EPYC).", "Together these used 71 vCPU-minutes."]}}